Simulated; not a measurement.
{"series": "The step along [010] between (100) terraces, on the (301) faces of bcc crystals", "what_changes": "the crystal", "about": "These values are gathered from the members' own records, and the series may have further members that aren't given here. A pair of members is compared in the methods that have both. The methods disagree on it if two put it in opposite orders, each by more than any stated margin, and it's otherwise too close to tell if one is within that margin. Signs are counted likewise. A percentage is null where the mean size is within the margin. Agreement between methods doesn't show that they're right.", "quantities": [{"quantity": "the step's energy, in meV/Å", "methods_and_checks": ["Single points in VASP on PBEsol's structures, each stretched to the method's own bulk lattice, at 0 K and with no reconstruction. The slabs are about 18 Å thick, with 0.3 eV of smearing. The method missed our check against 13 measured step energies: r²SCAN+rVV10 was within 20% on Cu, Ag, Pt and Pb, but far off on TiN(111) and Nb(110). Its dipoles were 28% and 76% under two measured ones."], "members": [{"member": "Mo", "note": "A numerical check moves PBEsol's 77 meV by 17 meV, so the values may be off by about as much.", "r²SCAN+rVV10": 19.2, "PBEsol": 24.5, "RPBE": 17.5, "LDA": 26.1}, {"member": "W", "note": "A numerical check moves PBEsol's -21 meV by 13 meV, so the values may be off by about as much. The energy is negative in r²SCAN+rVV10, PBEsol and RPBE, by which the unreconstructed terrace may be unstable against forming steps.", "r²SCAN+rVV10": -23.7, "PBEsol": -6.6, "RPBE": -18.3, "LDA": -1.6}], "agreement": {"margin": 3.0, "all methods": {"on_each_member's_sign": {"agree": 1, "disagree": 0, "too_close_to_tell": 1}, "on_each_pair's_order": {"agree": 1, "disagree": 0}}, "PBEsol against r²SCAN+rVV10": {"on_each_member's_sign": {"agree": 2, "disagree": 0}, "on_each_pair's_order": {"agree": 1, "disagree": 0}, "mean_difference": 11.2, "mean_absolute_difference_as_percent_of_the_mean_size": 52.2, "mean_absolute_difference_in_changes_between_members_as_percent_of_their_mean_size": 27.5}, "RPBE against r²SCAN+rVV10": {"on_each_member's_sign": {"agree": 2, "disagree": 0}, "on_each_pair's_order": {"agree": 1, "disagree": 0}, "mean_difference": 1.85, "mean_absolute_difference_as_percent_of_the_mean_size": 16.6, "mean_absolute_difference_in_changes_between_members_as_percent_of_their_mean_size": 16.6}, "LDA against r²SCAN+rVV10": {"on_each_member's_sign": {"agree": 1, "disagree": 0, "too_close_to_tell": 1}, "on_each_pair's_order": {"agree": 1, "disagree": 0}, "mean_difference": 14.5, "mean_absolute_difference_as_percent_of_the_mean_size": 67.6, "mean_absolute_difference_in_changes_between_members_as_percent_of_their_mean_size": 35.4}}}, {"quantity": "the step's dipole, in debye for each period", "methods_and_checks": ["Single points in VASP on PBEsol's structures, each stretched to the method's own bulk lattice, at 0 K and with no reconstruction. The slabs are about 18 Å thick, with 0.3 eV of smearing. The method missed our check against 13 measured step energies: r²SCAN+rVV10 was within 20% on Cu, Ag, Pt and Pb, but far off on TiN(111) and Nb(110). Its dipoles were 28% and 76% under two measured ones."], "members": [{"member": "Mo", "note": "A numerical check moves PBEsol's 77 meV by 17 meV, so the values may be off by about as much.", "r²SCAN+rVV10": -0.017, "PBEsol": 0.007, "RPBE": -0.015, "LDA": 0.015}, {"member": "W", "note": "A numerical check moves PBEsol's -21 meV by 13 meV, so the values may be off by about as much. The energy is negative in r²SCAN+rVV10, PBEsol and RPBE, by which the unreconstructed terrace may be unstable against forming steps.", "r²SCAN+rVV10": 0.007, "PBEsol": 0.02, "RPBE": 0.006, "LDA": 0.021}], "agreement": {"margin": 0.02, "all methods": {"on_each_member's_sign": {"agree": 0, "disagree": 0, "too_close_to_tell": 2}, "on_each_pair's_order": {"agree": 0, "disagree": 0, "too_close_to_tell": 1}}, "PBEsol against r²SCAN+rVV10": {"on_each_member's_sign": {"agree": 0, "disagree": 0, "too_close_to_tell": 2}, "on_each_pair's_order": {"agree": 0, "disagree": 0, "too_close_to_tell": 1}, "mean_difference": 0.0185, "mean_absolute_difference_as_percent_of_the_mean_size": null, "mean_absolute_difference_in_changes_between_members_as_percent_of_their_mean_size": 45.8}, "RPBE against r²SCAN+rVV10": {"on_each_member's_sign": {"agree": 0, "disagree": 0, "too_close_to_tell": 2}, "on_each_pair's_order": {"agree": 1, "disagree": 0}, "mean_difference": 0.0005, "mean_absolute_difference_as_percent_of_the_mean_size": null, "mean_absolute_difference_in_changes_between_members_as_percent_of_their_mean_size": 12.5}, "LDA against r²SCAN+rVV10": {"on_each_member's_sign": {"agree": 0, "disagree": 0, "too_close_to_tell": 2}, "on_each_pair's_order": {"agree": 0, "disagree": 0, "too_close_to_tell": 1}, "mean_difference": 0.023, "mean_absolute_difference_as_percent_of_the_mean_size": null, "mean_absolute_difference_in_changes_between_members_as_percent_of_their_mean_size": 75.0}}}]}